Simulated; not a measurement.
{"formula": "ZrAuSb2", "space_group": "Amm2", "property": "electric field gradients and quadrupole couplings", "method": {"name": "r²SCAN", "program": "dft", "known_error": "These runs use's own PAW data, which differ from the ground state's."}, "notes": ["The gradients are for atoms at rest. Vzz is the tensor's principal value of largest size. A coupling is the size of eQVzz/h, for the isotope's tabulated quadrupole moment Q (Stone, IAEA, INDC(NDS)-0833, 2021). A site's number counts its element's sites in the structure's order.", "Spin–orbit coupling is left out, which can move the gradients at and beside Au and Sb. In our tests it moved some heavy elements' by next to nothing, and Bi's in Bi₂Se₃ by over half."], "caution": "Some of these results are doubtful; see the notes after them.", "structure": {"cell": {"a": 4.25, "b": 3.907, "c": 11.104}, "sites": [["Zr", "2a", 0, 0, 0], ["Au", "2b", 0.5, 0, 0.1804], ["Sb", "2a", 0, 0, 0.7161], ["Sb", "2b", 0.5, 0, 0.4307]], "relaxed_in": "r²SCAN", "starting_structure": "a calculated one from the Alexandria database"}, "values": {"sites": {"Zr": {"Vzz_1e21_V_per_m2": -2.04, "asymmetry": 0.57, "isotope": "91Zr", "quadrupole_coupling_size_MHz": 8.67, "highest_NQR_line_MHz": 2.46}, "Au": {"Vzz_1e21_V_per_m2": -10.7, "asymmetry": 0.72, "Vzz_axis": "along a", "isotope": "197Au", "quadrupole_coupling_size_MHz": 142, "highest_NQR_line_MHz": 76.6}, "Sb1": {"Vzz_1e21_V_per_m2": -30.4, "asymmetry": 0.6, "isotope": "121Sb", "quadrupole_coupling_size_MHz": 400, "highest_NQR_line_MHz": 113}, "Sb2": {"Vzz_1e21_V_per_m2": 35.8, "asymmetry": 0.32, "isotope": "121Sb", "quadrupole_coupling_size_MHz": 470, "highest_NQR_line_MHz": 138}}}, "ground_state": {"method": "r²SCAN", "program": "dft", "energy_above_hull_meV_per_atom": 53, "magnetic_order": "none"}, "notes_on_the_results": {"notes": ["By Löwdin's projections in the DFT code, Au's d orbitals hold 9.59 electrons, and dxy + dx²−y² − (dxz + dyz)/2 − dz² is +0.03, with z along the axis of Vzz. These counts move charge from anions to cations, so they compare only between sites with like neighbours, and to about 0.03 electron. A positive imbalance makes Vzz more positive, but uneven p orbitals, which aren't counted, often outweigh it.", "The gradient at Au is less sure than the known error says. Those of linear gold(I) were 11 to 38% too small, and those of square-planar gold(III) up to 1.9 mm/s off, most of all where the measured one is near zero.", "At Zr, Sb1 and Sb2, a coarser mesh of k-points may change the gradient by up to a quarter, or by 0.04 × 10²¹ V/m² where it is small.", "The remaining notes are on the crystal's structure and ground state.", "The crystal's relaxation began in space group Cm with 4 atoms in the primitive cell, and ended within 0.03 Å of the higher symmetry of space group Amm2."]}, "run_times": {"this_property": ["r²SCAN single point with electric field gradients (4 atoms, 10,800 k-points): 75 s on 16 vCPUs (Intel Xeon).", "r²SCAN single point with electric field gradients on a coarser k-mesh as a check (4 atoms, 4,200 k-points): 3.2 min on 4 vCPUs (Intel Xeon).", "r²SCAN single point (4 atoms, 2,352 k-points): 25 s on 16 vCPUs (AMD EPYC).", "Together these used 39 vCPU-minutes."]}}